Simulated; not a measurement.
{"formula": "Ta2VRu3", "space_group": "Cmmm", "property": "electric field gradients and quadrupole couplings", "method": {"name": "r²SCAN", "program": "dft", "known_error": "In our tests on 74 crystals, none a known magnet or with a U, 83 quadrupole couplings lay typically 10% from the measured ones, but small ones can be far off, and in four salts with nearly degenerate d orbitals Fe's Mössbauer splittings were mostly 1.6 to 3 times too large."}, "notes": ["The gradients are for atoms at rest. Vzz is the tensor's principal value of largest size. A coupling is the size of eQVzz/h, for the isotope's tabulated quadrupole moment Q (Stone, IAEA, INDC(NDS)-0833, 2021). A site's number counts its element's sites in the structure's order.", "Spin–orbit coupling is left out, which can move the gradients at and beside Ta. In our tests it moved some heavy elements' by next to nothing, and Bi's in Bi₂Se₃ by over half.", "The gradients are those of the magnetic state, whose order, uneven filling of the orbitals or slight distortion can give a site a gradient or an asymmetry that the structure's symmetry forbids. Where it makes a site's atoms differ, the largest is given. An NQR line leaves out the hyperfine field of that order, which would split it.", "The remaining notes are on the crystal's structure and ground state.", "r²SCAN can give a metal moments that are too large, or that the real one lacks, and can choose the wrong order."], "caution": "Some of these results are doubtful; see the notes after them.", "structure": {"cell": {"a": 4.405, "b": 13.69, "c": 2.986}, "sites": [["Ta", "4i", 0, 0.3299, 0], ["V", "2a", 0, 0, 0], ["Ru", "2c", 0.5, 0, 0.5], ["Ru", "4j", 0, 0.1496, 0.5]], "relaxed_in": "r²SCAN", "starting_structure": "a calculated one from the Alexandria database"}, "values": {"sites": {"Ta": {"Vzz_1e21_V_per_m2": 6.32, "asymmetry": 0.12, "isotope": "181Ta", "quadrupole_coupling_size_MHz": 484, "highest_NQR_line_MHz": 104}, "V": {"Vzz_1e21_V_per_m2": -0.76, "asymmetry": 0.51, "Vzz_axis": "along b", "isotope": "51V", "quadrupole_coupling_size_MHz": 0.954, "highest_NQR_line_MHz": 0.199}, "Ru1": {"Vzz_1e21_V_per_m2": 4.24, "asymmetry": 0.58, "isotope": "101Ru", "quadrupole_coupling_size_MHz": 47.2, "highest_NQR_line_MHz": 13.4}, "Ru2": {"Vzz_1e21_V_per_m2": -1.69, "asymmetry": 0.78, "isotope": "101Ru", "quadrupole_coupling_size_MHz": 18.8, "highest_NQR_line_MHz": 5.17}}}, "ground_state": {"method": "r²SCAN", "program": "dft", "energy_above_hull_meV_per_atom": 99, "magnetic_order": "antiferromagnetic", "kind_of_order_is_decided_in_this_method": false}, "notes_on_the_results": {"notes": ["By Löwdin's projections, V's d orbitals hold 3.76 electrons, and dxy + dx²−y² − (dxz + dyz)/2 − dz² is +0.02, with z along the axis of Vzz. These counts move charge from anions to cations, so they compare only between sites with like neighbours, and to about 0.03 electron. A positive imbalance makes Vzz more positive, but uneven p orbitals, which aren't counted, often outweigh it.", "At Ta, Ru1 and Ru2, a coarser mesh of k-points may change the gradient by up to a quarter, or by 0.04 × 10²¹ V/m² where it is small.", "The remaining notes are on the crystal's structure and ground state.", "The magnetic order is undecided, since the lowest states are too close to rank with confidence."]}, "run_times": {"this_property": ["r²SCAN single point with electric field gradients, 2 runs (12 atoms, spin-polarised): 43 s (504 k-points) and 1.9 min (1,056 k-points) on 16 vCPUs (Intel Xeon).", "r²SCAN single point (12 atoms, 504 k-points, spin-polarised): 54 s on 16 vCPUs (Intel Xeon).", "Together these used 57 vCPU-minutes."]}}